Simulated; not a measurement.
{"formula": "CaPt2AlSi", "space_group": "P4/nmm", "property": "phonon-limited electrical resistivity", "method": {"name": "An attempt at harmonic phonons and their coupling to the electrons by linear response in r²SCAN, without spin–orbit coupling, and then at the Boltzmann equation, whose result our own script scales to the converged plasma energy", "program": "dft", "known_error": "In our tests, several metals that have been made had an imaginary phonon in PBEsol, and of the 48 that didn't, three had one in r²SCAN."}, "notes": ["The DFT code relaxed the crystal again in r²SCAN, where its volume is the same. Linear response gave its harmonic phonons and their coupling to the electrons, on a mesh that stands for a supercell 12 Å wide. The electrons' smearing of 0.4 eV, with which the phonons were calculated, can hide a weak charge-density wave. For the sums over the Fermi surface, the phonons and their coupling were interpolated onto a much denser mesh.", "Spin–orbit coupling is left out, which may matter with Pt."], "caution": "Some of these results are doubtful; see the notes after them.", "values": {"resistivity_300K_microohm_cm": null}, "structure": {"origin_choice": 2, "cell": {"a": 4.146, "c": 10.418}, "sites": [["Ca", "2c", 0.25, 0.25, 0.2446], ["Pt", "2a", 0.75, 0.25, 0], ["Pt", "2c", 0.25, 0.25, 0.642], ["Al", "2b", 0.75, 0.25, 0.5], ["Si", "2c", 0.25, 0.25, 0.8729]], "relaxed_in": "r²SCAN", "starting_structure": "a calculated one from the Open Quantum Materials Database"}, "ground_state": {"method": "r²SCAN", "program": "dft", "energy_above_hull_meV_per_atom": 1, "magnetic_order": "none"}, "notes_on_the_results": {"notes": ["No value is given. In r²SCAN it has an imaginary harmonic phonon, of 2.3i meV at q = (0.25, 0, 0.5) in the reciprocal axes of the cell that is given. The crystal may distort, or be held by its atoms' own motion, or the functional may be wrong. A mode this small can also come from too few k-points. In that phonon, Pt has 61% of the atoms' mean square displacement and Si 34%. That displacement is 100% in the plane of a and b. Of the mean square motion between Pt and its nearest neighbours (Si and Al), 6% is along the bonds and the rest across them. The interpolated phonons have a larger imaginary one, of 3.0i meV, which may be a real instability or the interpolation's fault. There were 2 runs, in which the phonons' mesh, the k-points and the Fermi surface's mesh stood for supercells of the following widths. At 12, 35 and 94 Å, some phonons came out imaginary between the calculated wavevectors, and λ was 0.68. At 16, 31 and 94 Å, a calculated phonon was imaginary, at 2.3i meV. The last run that gave numbers is the one at 12, 35 and 94 Å.", "The run's numbers follow all the same. They may be far off.", "By the Boltzmann equation, phonons give a perfect crystal 30.5 μΩ cm at 300 K, as the inverse of its mean conductivity. It is 26.7 in the plane of a and b, and 42.3 along c.", "Carriers, in r²SCAN: a plasma energy of 5.10 eV, 0.50 states per eV per atom at the Fermi level, and a root mean square speed of 0.60 × 10⁶ m/s. The plasma energy is a root mean square over directions. It is 5.55 in the plane of a and b, and 4.06 along c.", "Scattering: λ = 0.68, and λ_tr = 0.72 with each collision counted by how much it turns the current. Half of λ_tr comes from phonons under 8.7 meV. The lifetime, by Drude's formula, is 6.17 fs.", "In μΩ cm, the resistivity is 1207 λ_tr over the square of the plasma energy in eV, times 0.97 for how fully 300 K excites the phonons, and times 0.94 for the rest: the current favours the states that scatter least, and the bands change within kT of the Fermi level. With only the temperature and the phonons' excitation changed, as in Ziman's formula, it rises by 0.355% per K at 300 K, and falls to 6.01 μΩ cm at 77 K, where that formula errs high. Half of the resistivity at 77 K comes from phonons under 7.9 meV.", "The mean free path, weighted by the current, is 4.41 nm. A square wire 8 nm wide along a, the best of three directions at right angles, would have 37.6 μΩ cm, if its walls scatter every electron diffusely. Wires in other directions may differ: in our two tests on cubic metals, they gave up to 7% more in NiAl, and about twice as much in ReO₃.", "By Drude's formula, the resistivity is scaled from the plasma energy on the Fermi surface's mesh to the converged one. The mean free path isn't scaled, and its change with the mesh isn't given. With an eighth of the points on the mesh for the Fermi surface, the resistivity comes out within 1%, and the wire's differs by 1%. The full mesh's density of states is within 3% of the converged one. These numbers are from the run at 12, 35 and 94 Å. At q = (0, 0, 0.5), q = (0.5, 0, 0.5) and q = (0.5, 0.5, 0.5) in the reciprocal axes of the cell that is given, where a distortion would double the primitive cell, the phonons are merely interpolated, so an instability there could be missed. The usual correction of the interpolated phonons, from a finer mesh of k-points, couldn't be had, so they are interpolated plainly, which can put λ a fifth or more off."]}, "run_times": {"this_property": ["r²SCAN single point, 2 runs (10 atoms): 7 s (64 k-points) and 18 s (486 k-points) on 4 vCPUs (Intel Xeon).", "r²SCAN relaxation (10 atoms, 256 k-points, 5 steps): 10 s on 16 vCPUs (Intel Xeon).", "r²SCAN DFPT electron–phonon coupling with its ground state, Boltzmann resistivity and Eliashberg equations (10 atoms, 216 k-points, 8-point q-mesh, 4,096-point fine k- and q-mesh): 20 min on 60 vCPUs (Intel Xeon).", "r²SCAN DFPT electron–phonon coupling with its ground state, Boltzmann resistivity and Eliashberg equations, completed despite an imaginary phonon (10 atoms, 128 k-points, 16-point q-mesh, 3,456-point fine k- and q-mesh): 15 min on 60 vCPUs (Intel Xeon).", "Together these used 35 vCPU-hours."]}}